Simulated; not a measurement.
{"formula": "AuRuF6", "space_group": "C2/m", "property": "band gap and magnetic moments under pressure", "method": {"name": "r²SCAN+rVV10, from cells of slightly less and more volume with the shape and atoms relaxed, at 0 K", "program": "dft", "known_error": "In our tests of r²SCAN on nine mostly stiff crystals without moments, the gap's dE/d ln V was on average 1.0 eV from the measured one and its dE/dP 7 meV per GPa, though a soft crystal's error per GPa can be many times that, and those tests say nothing of a magnet's slopes."}, "notes": ["Its molecules, chains or layers are only weakly bound to one another, so the modulus, and any slope per GPa, is rough.", "The slopes leave out spin–orbit coupling, which can change them.", "The remaining notes are on the crystal's structure and ground state.", "Without a U, the gap in r²SCAN+rVV10 of a compound with moments on an open d shell can be several times too narrow.", "With spin–orbit coupling a gap in r²SCAN+rVV10 is usually too narrow, so it needn't be nearer the real one than the gap without.", "The magnetic orders were compared without spin–orbit coupling, which is strong on Ru, and can change which is lowest.", "r²SCAN+rVV10 can choose the wrong magnetic order, or give one to a crystal that really has none."], "caution": "Some of these results are doubtful; see the notes after them.", "structure": {"cell": {"a": 5.824, "b": 7.724, "c": 4.793, "beta": 94.38}, "sites": [["Au", "2a", 0, 0, 0], ["Ru", "2d", 0, 0.5, 0.5], ["F", "4i", 0.2071, 0, 0.6509], ["F", "8j", 0.1121, 0.3322, 0.7558]], "relaxed_in": "r²SCAN+rVV10", "starting_structure": "a calculated one from the Alexandria database"}, "values": {"gap_slope_with_pressure_meV_per_GPa": -52.0, "gap_slope_with_log_volume_eV": 1.52, "least_direct_gap_slope_with_log_volume_eV": 1.44, "log_moment_slope_with_log_volume": 0.13, "hydrostatic_bulk_modulus_GPa": 29.2}, "ground_state": {"method": "r²SCAN+rVV10", "program": "dft", "energy_above_hull_meV_per_atom": 57, "band_gap_eV": 0.51, "band_gap_with_spin_orbit_eV": 0.34, "magnetic_order": "antiferromagnetic"}, "notes_on_the_results": {"notes": ["With 2% less and more volume (steps of 0.02 in ln V), and the shape and atoms relaxed, in the same magnetic order, the pressure changes by +0.65 and −0.52 GPa, which is a bulk modulus of 29.2 GPa. Each 1% of volume changes a by −0.07%, b by 0.47% and c by 0.55%, and the angles too.", "The r²SCAN+rVV10 gap changes by −29 meV when squeezed and by +32 meV when stretched, so dE/d ln V is 1.52 eV and dE/dP is −52.0 meV per GPa.", "The least direct gap changes by −28 meV when squeezed and by +30 meV when stretched, so its dE/d ln V is 1.44 eV and its dE/dP is −49.2 meV per GPa.", "The integral of the spin density's size, which is 0.37 μB per atom, changes by −0.27% when squeezed and by +0.27% when stretched, so d ln m/d ln V is 0.13.", "Its elastic constants didn't settle whether the structure is mechanically stable, and these results are for it with its symmetry kept."]}, "run_times": {"this_property": ["r²SCAN+rVV10 relaxation in a fixed cell, 9 runs (16 atoms, 180 k-points, spin-polarised): from 19 s (1 step) to 39 s (4 steps) on 16 vCPUs (AMD EPYC), summing to 4.1 min.", "r²SCAN+rVV10 single point with band energies, 3 runs (16 atoms, 180 k-points, spin-polarised): from 18 s to 20 s (both of those: bands at 55 k-points) on 16 vCPUs (AMD EPYC), summing to 57 s.", "Together these used 81 vCPU-minutes."]}}